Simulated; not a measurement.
{"formula": "La3InO6", "space_group": "Cmc2_1", "property": "Seebeck coefficient against doping and temperature", "of": {"carriers": "holes"}, "method": {"name": "Boltzmann equation at a constant relaxation time, on r²SCAN's bands with spin–orbit coupling", "program": "The DFT code and BoltzTraP2 26.3.1"}, "notes": ["BoltzTraP2 interpolated the bands from 104 k-points that symmetry leaves distinct, and misses further points near the edges by about 2 meV.", "Each mass is that of one parabolic band with as many holes and the same conductivity or Seebeck coefficient.", "The values without an axis are for grains of all orientations side by side.", "While one sign of carrier conducts, the coefficient depends on how the relaxation time changes with energy, and not on its length. The second set of values has scattering in proportion to the density of states, which in doped crystals missed measurements by more, nearly always falling short, and sometimes had the wrong sign.", "Doping only moves the Fermi level in the static crystal's bands, which is crude at 10²¹ per cm³. Phonon drag and polarons are left out, and whether the crystal can be so doped or so heated isn't calculated.", "The remaining notes are on the crystal's structure and ground state.", "The gap in r²SCAN is typically 20 to 30% too narrow, by our tests."], "caution": "Some of these results are doubtful; see the notes after them.", "structure": {"cell": {"a": 9.466, "b": 11.902, "c": 5.842}, "sites": [["La", "4a", 0, 0.1034, 0], ["La", "8b", 0.1958, 0.3934, 0.0432], ["In", "4a", 0, 0.314, 0.5678], ["O", "4a", 0, 0.2823, 0.2256], ["O", "4a", 0, 0.4681, 0.734], ["O", "8b", 0.1594, 0.0135, 0.2732], ["O", "8b", 0.1595, 0.2365, 0.7569]], "relaxed_in": "r²SCAN", "starting_structure": "a calculated one from the Alexandria database"}, "values": {"net_doping_per_cm3": [1e+18, 1e+19, 1e+20, 1e+21], "seebeck_coefficient_microvolt_per_K": {"300 K": [692, 495, 301, 135], "600 K": [783, 585, 387, 194], "900 K": [827, 628, 430, 234]}, "seebeck_coefficient_with_scattering_by_density_of_states_microvolt_per_K": {"300 K": [605, 407, 214, 62], "600 K": [714, 516, 319, 133], "900 K": [772, 573, 375, 182]}, "seebeck_coefficient_by_axis_microvolt_per_K": {"a": {"300 K": [763, 565, 371, 189], "600 K": [832, 634, 436, 237], "900 K": [868, 669, 471, 273]}, "b": {"300 K": [651, 453, 259, 100], "600 K": [764, 566, 369, 185], "900 K": [824, 626, 428, 236]}, "c": {"300 K": [704, 506, 312, 136], "600 K": [778, 580, 381, 185], "900 K": [814, 615, 417, 218]}}, "conductivity_over_relaxation_time_1e18_per_ohm_m_s": {"300 K": [0.0069, 0.069, 0.66, 5.3], "600 K": [0.0042, 0.041, 0.41, 3.6], "900 K": [0.0029, 0.029, 0.28, 2.6]}, "conductivity_over_relaxation_time_by_axis_1e18_per_ohm_m_s": {"a": {"300 K": [0.002, 0.02, 0.2, 2.2], "600 K": [0.002, 0.02, 0.2, 1.9], "900 K": [0.0017, 0.017, 0.17, 1.6]}, "b": {"300 K": [0.0067, 0.067, 0.62, 3.6], "600 K": [0.0031, 0.031, 0.3, 2.5], "900 K": [0.002, 0.02, 0.2, 1.8]}, "c": {"300 K": [0.012, 0.12, 1.2, 9.9], "600 K": [0.0074, 0.074, 0.73, 6.5], "900 K": [0.0049, 0.049, 0.48, 4.4]}}, "fermi_level_below_the_valence_band_top_eV": {"300 K": [-0.15, -0.09, -0.03, 0.05], "600 K": [-0.36, -0.24, -0.12, 0.0], "900 K": [-0.6, -0.42, -0.25, -0.06]}, "conductivity_mass_in_electron_masses": {"300 K": [4.1, 4.1, 4.2, 5.3], "600 K": [6.8, 6.8, 6.9, 7.8], "900 K": [9.8, 9.8, 9.9, 11]}, "seebeck_mass_in_electron_masses": {"300 K": [4.7, 4.7, 4.8, 5.3], "600 K": [4.7, 4.7, 4.7, 4.6], "900 K": [4.4, 4.4, 4.4, 4.3]}, "highest_power_factor_over_relaxation_time_1e10_W_per_m_K2_s": {"300 K": 9.8, "600 K": 14, "900 K": 14}, "doping_at_that_power_factor_per_cm3": {"300 K": 7e+20, "600 K": 1e+21, "900 K": 1e+21}, "seebeck_coefficient_at_that_power_factor_microvolt_per_K": {"300 K": 155, "600 K": 194, "900 K": 234}, "gap_of_these_bands_eV": 3.26}, "ground_state": {"method": "r²SCAN", "program": "dft", "energy_above_hull_meV_per_atom": 29, "magnetic_order": "none"}, "notes_on_the_results": {"notes": ["The bands have a gap of 3.26 eV, against a gap of 3.29 eV without spin–orbit coupling. r²SCAN puts empty f bands too low and filled ones too high, so these results would be unreliable if the narrow f bands of La lay near a band edge, which this calculation doesn't tell.", "Within 0.3 eV of their top, the valence bands have maxima at a point near k = (0.04, 0.54, 0) (2 valleys, in one spin–orbit branch), at the zone-boundary point k = (0.5, 0.5, 0) (2 valleys, in one spin–orbit branch, 0.03 eV lower), at the zone-boundary point k = (0.5, 0.5, 0) (2 valleys, in one spin–orbit branch, 0.09 eV lower), at the zone-boundary point k = (0, 1, 0.5) (one valley, shared by 2 bands, 0.09 eV lower) and further off at other points. Here k is in the reciprocal axes of the conventional cell. Valleys with a barrier of under 15 meV between them count as one. Where the coupling parts the spins, a valley that is named for a point may lie beside it.", "The highest power factor is sought among the dopings of 10¹⁷ to 10²¹ per cm³ that give the coefficient the carriers' own sign, and leave the Fermi level within 0.5 eV of the gap. At 600 and 900 K it is still rising at one of those limits."], "on_the_method": {"known_error": "In our only tests with gaps over 1 eV in r²SCAN, on three oxides and TiCoSb, whose gaps reach 2.2 eV, it fell short of all 14 measured coefficients, typically by a third."}}, "run_times": {"this_property": ["r²SCAN+SOC single point with band energies, 3 runs (20 atoms, 32 k-points): from 46 s (bands at 27 k-points) to 1.9 min (bands at 86 k-points) on 16 vCPUs (AMD EPYC), summing to 3.5 min.", "BoltzTraP2, band interpolation and Boltzmann transport (20 atoms, 42 bands, 104 irreducible k-points): 11 s on 4 vCPUs (AMD EPYC).", "BoltzTraP2, band interpolation and search for valleys (20 atoms, 42 bands, 104 irreducible k-points): 3 s on 4 vCPUs (AMD EPYC).", "Together these used 57 vCPU-minutes."]}}